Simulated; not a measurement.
{"formula": "K3Zn2F7", "space_group": "I4/mmm", "property": "point defect", "of": {"defect": "S on F's site", "site": ["F", "4e", 0, 0, 0.3083]}, "method": {"name": "r²SCAN supercell at one k-point, searched from several starting structures in PBEsol, relaxed in VASP, given its energies by single points in our DFT code, corrected for its size, and set against HSE06's band edges", "program": "VASP 6.6.1 for the supercells' structures, with our DFT code for their energies, our DFT code for the band edges and the permittivity, and pydefect 0.10.1 for the correction", "known_error": "Twenty-four acceptors' levels were 0.26 eV from measured ones on average, and mostly too deep; formation energies were 0.5 eV off for Schottky and Frenkel pairs, nearly all in halides, and a like calculation of neutral oxygen vacancies was 0.8 eV off. All those tests but the oxygen vacancies' had VASP's energies for the supercells, and not our DFT code's. The cells weren't relaxed again in our DFT code, which would usually change the energies only slightly. A capture's relaxation and emission peak are more sensitive to that."}, "notes": ["The remaining notes are on the crystal's structure and ground state.", "The gap of a halide in r²SCAN is typically 25 to 35% too narrow, by our tests."], "caution": "Some of these results are doubtful; see the notes after them.", "structure": {"cell": {"a": 4.05, "c": 21.085}, "sites": [["K", "2a", 0, 0, 0], ["K", "4e", 0, 0, 0.1844], ["Zn", "4e", 0, 0, 0.4035], ["F", "2b", 0, 0, 0.5], ["F", "4e", 0, 0, 0.3083], ["F", "8g", 0, 0.5, 0.0949]], "relaxed_in": "r²SCAN", "starting_structure": "a measured one from the Crystallography Open Database"}, "values": {"host_band_gap_eV": 6.63, "stable_charges": [1, 0, -1], "further_charges_may_be_stable": true, "transition_levels": [{"charges": "+1/0", "above_valence_band_eV": 1.91, "below_conduction_band_eV": 4.71}, {"charges": "0/-1", "above_valence_band_eV": 3.32, "below_conduction_band_eV": 3.31}], "formation_energy_with_fermi_level_at_valence_band_top_eV": {"+1": null, "0": 2.33, "-1": 5.65}, "formation_energy_with_fermi_level_in_mid_gap_eV": 2.33, "growth_for_these_energies": {"favours_the_defect": "most", "chemical_potentials_from_elements_at_0_K_eV": {"S": 0.0, "F": -3.15}, "in_equilibrium_with": ["elemental S", "solid K₂ZnF₄ from the Materials Project", "solid ZnS from the Materials Project"]}, "unpaired_electrons": {"+1": null, "0": 1, "-1": 0}, "capture_of_a_carrier": {"charge_before": -1, "captures": "hole", "zero_phonon_line_eV": 3.32, "relaxation_energy_eV": null, "mean_phonon_energy_meV": null, "huang_rhys_factor": null, "classical_barrier_to_nonradiative_capture_eV": null, "emission_peak_if_radiative_eV": null, "emission_width_at_300_K_eV": null}}, "ground_state": {"method": "r²SCAN", "program": "our DFT code", "energy_above_hull_meV_per_atom": 0, "magnetic_order": "none"}, "notes_on_the_results": {"notes": ["Charges from +3 to −1 were calculated, in a supercell of 108 atoms whose images lie 12.1 Å apart. There, at one mean-value k-point, away from Γ, VASP relaxed 24 defect structures with PBEsol, and then, with r²SCAN, the best at each charge that the defect held. A relaxation stops, often at its first step in the second functional, once it is predicted to gain under 4 meV more in the first or 8 meV in the second, and that gain is counted. One that runs out of steps may have up to 50 meV left. The size correction (after Kumagai and Oba) uses a static permittivity of 5.9 to 8.2 by axis. Of three sites it is on the one that is lowest at a charge of −1, by 0.20 and 0.22 eV in PBEsol. Its other charges were started only there, and on another site its levels may differ.", "Aligned by the mean electrostatic potential, HSE06's valence-band top lies 1.32 eV below r²SCAN's, and its conduction-band bottom 0.42 eV above r²SCAN's, whose gap is 4.89 eV with the supercell's settings. Unless it is said below, a deep level stays put while those edges move, so its depth changes by that edge's shift.", "The formation energies and levels are from single points in our DFT code with r²SCAN, at the same k-point, on the structures that VASP relaxed: the perfect cell's and the defect's at charges of +3, +2, +1, 0 and −1. The elements' energies are our DFT code's too, as the chemical potentials are. The structures, the spins, the orbitals that decide which states count and the relaxation that follows a capture are VASP's. So are r²SCAN's own gap and band edges above, and the energy by which the perfect crystal traps a carrier, which therefore compares only roughly with the energies here.", "It isn't clear whether one of its orbitals shifts with a band edge from r²SCAN to HSE06, which leaves its level (+2/+1) unsettled.", "At a charge of −1, it has 1 Zn at 2.18 Å and 5 K at 2.76 to 2.99 Å, where F had 1 Zn at 2.01 Å and 5 K at 2.61 to 2.87 Å. At a charge of 0, with one unpaired electron and 85% of the atoms' spin on one S, it has 1 Zn at 2.30 Å and 5 K at 2.77 to 3.08 Å, where F had 1 Zn at 2.01 Å and 5 K at 2.61 to 2.87 Å. At a charge of +1, it has 1 F at 1.69 Å, where F had 1 Zn at 2.01 Å and 5 K at 2.61 to 2.87 Å (of which 5 K are now 2.83 to 3.17 Å away and 1 Zn is now 2.27 Å away), and one F atom has moved 2.9 Å off its site. At a charge of +2, with one unpaired electron and 36% of the atoms' spin on one S, it has 1 F at 1.64 Å, where F had 1 Zn at 2.01 Å and 5 K at 2.61 to 2.87 Å (of which 5 K are now 2.95 to 3.27 Å away and 1 Zn is now 2.28 Å away), and one F atom has moved 2.9 Å off its site.", "At a charge of −1 the defect can capture a hole from the valence-band top, which frees 3.32 eV. The energy that the atoms then give to phonons is too sensitive to the small forces that were left on the initial structure, so it isn't given, and nor is what follows from it. Any error in HSE06's gap passes into these energies. The hole is taken from its band's edge, though by this method it first traps itself in this crystal, by 0.93 eV, which would lower the zero-phonon line by as much.", "The energy at a charge of +2 turns on whether one of its orbitals shifts with a band edge from r²SCAN to HSE06, so neither that nor its levels are settled. Whether a charge more positive than +1 is stable isn't known, since that turns on an energy that this method can't give.", "F₂ is taken as no richer than at 1000 K and 1 bar, and all else is at 0 K. With the Fermi level less than 0.98 eV below the conduction-band bottom its energy is below zero, so it would form until it had pushed the Fermi level back.", "Only the nearest neighbours are listed, so longer bonds may be left out. HSE06 often makes so wide a gap too narrow, by a few tenths of an eV or, in the widest, by over 2 eV, so levels may lie further from one edge or both than is given, and one just inside the true gap may be missed. The edges' error also passes into the formation energies of charged states, and of those with a shallow or localised carrier.", "With two or more holes, this defect may have a lower structure than the search found, since the atoms around it can then bond or move in more ways than were tried. So the values that this is likeliest to change aren't given, and the others are for the structures that were found."]}, "run_times": {"this_property": ["Our DFT code, r²SCAN single point (12 atoms, 64 k-points): 5 s on 4 vCPUs (Intel Xeon 6975P-C).", "Our DFT code, HSE06 single point with band energies (12 atoms, 49 k-points, bands at 2 k-points): 28 s on 16 vCPUs (AMD EPYC).", "Our DFT code, r²SCAN single point with band energies (12 atoms, 147 k-points, bands at 4 k-points): 5 s on 4 vCPUs (Intel Xeon 6975P-C).", "Our DFT code, r²SCAN DFPT Γ-point phonons, permittivity and Born charges with their ground state (12 atoms, 64 k-points, further k-points of its own for the field's response): 53 s on 4 vCPUs (Intel Xeon 6975P-C).", "pydefect, finite-size charge corrections, 26 runs: 2 to 4 s each on 4 vCPUs (AMD EPYC), summing to 74 s.", "Our DFT code, r²SCAN single point, 6 runs (108 atoms, 1 k-point): from 36 s to 2.9 min (spin-polarised, charged cell) on 4 vCPUs (Intel Xeon), summing to 8.2 min.", "Its runs, timed or not, include those on the perfect crystal, and any on an element, but not those behind its hull of competing phases."]}}